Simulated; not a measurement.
{"formula": "Ba2AgSi3", "space_group": "Fddd", "property": "point defect", "of": {"defect": "Si vacancy", "site": ["Si", "32h", 0.114, 0.2953, 0.878]}, "method": {"name": "HSE06 supercell at one k-point, with the atoms held where r²SCAN left them after a search in PBEsol, and corrected for its size", "program": "VASP 6.6.1, with our DFT code for the band gap and the permittivities, our DFT code for the step to the valence-band top, and pydefect 0.10.1 for the correction", "known_error": "This sort of defect wasn't checked systematically, but donors' levels deeper than 0.1 eV were 0.3 eV from measured ones on average, and anion vacancies' 0.5 eV; those tests had no host whose gap r²SCAN closes. Any check of this hybrid's levels against measurement, here or in the notes, used r²SCAN's step from the supercell's highest filled level to the valence-band top. None was repeated with the hybrid's own step, which is used here. That step is calculated in our DFT code, and is taken to be the same in VASP."}, "notes": ["The remaining notes are on the crystal's structure and ground state.", "In an intermetallic compound, boride, carbide or silicide of a transition metal, the gap in r²SCAN can be too wide as well as too narrow."], "caution": "Some of these results are doubtful; see the notes after them.", "structure": {"origin_choice": 2, "cell": {"a": 8.615, "b": 14.934, "c": 19.893}, "sites": [["Ba", "16g", 0.125, 0.125, 0.0006], ["Ba", "16g", 0.125, 0.125, 0.5004], ["Ag", "16f", 0.125, 0.292, 0.125], ["Si", "16f", 0.125, 0.4653, 0.125], ["Si", "32h", 0.114, 0.2953, 0.878]], "relaxed_in": "r²SCAN", "starting_structure": "a measured one from the Crystallography Open Database"}, "values": {"host_band_gap_eV": 0.17, "stable_charges": [1, 0], "further_charges_may_be_stable": true, "transition_levels": [{"charges": "+1/0", "above_valence_band_eV": 0.06, "below_conduction_band_eV": 0.1}]}, "ground_state": {"method": "r²SCAN", "program": "our DFT code", "energy_above_hull_meV_per_atom": 0, "magnetic_order": "none"}, "notes_on_the_results": {"notes": ["Charges from +2 to −2 were calculated, in a supercell of 72 atoms whose images lie 12.4 Å apart. There, at one mean-value k-point, away from Γ, VASP relaxed 14 defect structures with PBEsol, and then, with r²SCAN, the best at each charge that the defect held. A relaxation stops, often at its first step in the second functional, once it is predicted to gain under 4 meV more in the first or 8 meV in the second, and that gain is counted. One that runs out of steps may have up to 50 meV left. The size correction (after Kumagai and Oba) uses a static permittivity of 27 to 41 by axis, from our DFT code's perturbation theory with r²SCAN. That functional gives this crystal a direct gap of only 0.11 eV, so the permittivity is a rough one, from a coarse k-mesh that avoids the points of high symmetry. Of two sites it is on the one that is lowest at a charge of 0, by 0.02 eV in PBEsol. Its other charges were started only there, and on another site its levels may differ.", "VASP then ran HSE06 on two of the defect's structures and on the perfect cell, with the atoms held. Those are the states that were stable in r²SCAN or might become so, and the hybrid hasn't tested any other charge. The valence-band top is the perfect cell's highest level, moved by HSE06's own step from its k-point to the true top, and the gap of 0.2 eV is HSE06's by our DFT code. The step from the perfect cell's highest filled level to the valence-band top is 0.15 eV, by two HSE06 runs in our DFT code on r²SCAN's structures: the perfect supercell at its one k-point, and the crystal's own cell on a k-mesh. Having only one k-point shifts that level, usually downwards through the exact exchange, and counting the step from it cancels that error.", "As the Fermi level rises through the gap, the defect's charge seems to go from +1 to 0. (+1/0) lies 0.06 eV above the valence-band top and 0.10 eV below the conduction-band bottom. No negative state was found to be stable in the gap.", "Counting from the valence-band top, the study from r²SCAN's energies, in the same gap, has (+1/0) at 0.13 eV.", "At a charge of 0, its 2 nearest Si (at first 2.38 Å away) move about 0.1 Å outwards, and its nearest Ag (at first 2.60 Å away) moves about 0.35 Å outwards. At a charge of +1, with one unpaired electron and 44% of the atoms' spin on two Si, its 2 nearest Si (at first 2.38 Å away) move about 0.1 Å outwards, and its nearest Ag (at first 2.60 Å away) moves about 0.4 Å outwards.", "The study in r²SCAN has these doubts, which the hybrid hasn't tested. A separate search, for the crystal's doping limits, found this defect lower, with a formation energy at the valence-band top of 1.22 eV at a charge of +2 and 1.25 eV at +1, though perhaps on another site. So a stable charge or a level may be missing or wrong here.", "The level (+1/0) lies so near the valence-band top that the charge +1 may not be stable.", "The remaining notes are on the crystal's structure and ground state.", "Learned potentials relaxed some other structures of this formula and put them higher, and DFT didn't calculate them, so one may still be lower."]}, "run_times": {"this_property": ["Our DFT code, r²SCAN single point (24 atoms, 3×3×3 k-mesh): 19 s on 4 vCPUs (AMD EPYC).", "Our DFT code, HSE06 single point with band energies, 3 runs (24 atoms, 45 k-points): from 5.8 min (bands at 2 k-points) to 7.0 min (bands at 4 k-points) on 32 vCPUs (AMD EPYC), summing to 19 min.", "Our DFT code, r²SCAN single point with band energies (24 atoms, 45 k-points, bands at 4 k-points): 13 s on 16 vCPUs (AMD EPYC).", "Our DFT code, r²SCAN DFPT permittivity and Born charges with their ground state (24 atoms, 3×3×3 k-mesh): 11 min on 16 vCPUs (AMD EPYC).", "Our DFT code, r²SCAN DFPT Γ-point phonons with their ground state (24 atoms, 3×3×3 k-mesh): 77 min on 16 vCPUs (AMD EPYC).", "pydefect, finite-size charge corrections, 12 runs: 2 to 4 s each on 4 vCPUs (Intel Xeon), summing to 28 s.", "Our DFT code, HSE06 single point of the perfect supercell for the step to the valence-band top (72 atoms, 1 k-point): 37 s on 16 vCPUs (Intel Xeon).", "Our DFT code, HSE06 single point with band edges for the step to the valence-band top (24 atoms, 48 k-points): 64 s on 16 vCPUs (Intel Xeon).", "Its runs, timed or not, include those on the perfect crystal, and the semilocal search for the defect's structures."]}}